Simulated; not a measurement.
{"formula": "Mg4Ir7Ge6", "space_group": "Im-3m", "property": "orbital make-up of the electronic states", "method": {"name": "r²SCAN, with Löwdin's projections of the states", "program": "our DFT code", "known_error": "In our tests on 61 crystals, our DFT code and VASP agreed within 0.05 eV on a centre and 1 point on a share nine times in ten, but another choice of orbitals often changes a share by 10 to 60% of itself, and typically moves a centre by 0.1 eV, or by 0.3 for an early metal's d and 0.7 for a metal's p."}, "notes": ["Our DFT code projects the states on free atoms' orbitals, made orthogonal by Löwdin's method, and our own script averages over energy, so counts and shares are approximate.", "A shell's centre is the mean energy of the middle 80% of its filled states, over all its element's atoms, and its marks are the means around their 10% and 90% points. Its count includes its share of the bonds, so a formally empty shell has one too.", "Energies are from the Fermi level, and states are counted down to −12 eV, or −17 for Ge 4s and Ge 4p. A shell may have gaps between its marks, so its centre is a mean and needn't be a level. Weight in a distant band can pull a mark far out, and the centre too.", "Densities of states are of both spins, and are converged to about 5%, except beside narrow peaks and in dips. Those at the Fermi level are averaged over about 0.1 eV, so beside a steep edge they take in its tail.", "The rest of the states lies in shells that aren't named, such as most elements' outer s, or in no orbital, as between the atoms. Most metals' empty p shells aren't projected on, so their neighbours' counts and shares take in part of that weight.", "These states are calculated without spin–orbit coupling, which would split Ir 5d."], "values": {"filled_shells": {"Ir 5d": {"electrons_per_atom": 8.2, "centre_eV": -2.72, "lower_mark_eV": -5.3, "upper_mark_eV": -0.6}, "Ge 4s": {"electrons_per_atom": 1.5, "centre_eV": -9.05, "lower_mark_eV": -11.1, "upper_mark_eV": -3.3}, "Ge 4p": {"electrons_per_atom": 3.1, "centre_eV": -3.71, "lower_mark_eV": -6.8, "upper_mark_eV": -0.6}}, "states_at_the_fermi_level_per_eV_per_atom": 0.4, "mean_states_per_eV_per_atom_in_ranges_from_the_fermi_level": {"−1.5 to 0 eV": 0.77, "−0.3 to 0 eV": 0.55, "0 to 0.3 eV": 0.4, "0 to 1.5 eV": 0.23}, "shares_at_the_fermi_level_percent": {"Ir 5d": 41, "Ge 4p": 34, "Ge 4s": 3, "the rest": 22}, "states_at_the_fermi_level_per_eV_per_atom_of_its_element": {"Ir 5d": 0.4, "Ge 4s": 0.031, "Ge 4p": 0.4}}, "structure": {"cell": {"a": 8.094}, "sites": [["Mg", "8c", 0.25, 0.25, 0.25], ["Ir", "2a", 0, 0, 0], ["Ir", "12d", 0.25, 0, 0.5], ["Ge", "12e", 0.3095, 0, 0]], "relaxed_in": "r²SCAN", "starting_structure": "a calculated one from the Alexandria database"}, "ground_state": {"method": "r²SCAN", "program": "our DFT code", "energy_above_hull_meV_per_atom": 0, "magnetic_order": "none"}, "notes_on_the_results": {"notes": ["Within 1.5 eV of the Fermi level the density of states, per eV and atom and averaged over about 0.1 eV, is highest (1.40) at −0.45 eV. It stays above half of that from −1.08 to −0.23 eV. Within 1.5 eV of the Fermi level it is lowest (0.15) at +0.60 eV."]}, "run_times": {"this_property": ["Our DFT code, r²SCAN single point with density of states (17 atoms, 6×6×6 k-mesh, 12×12×12 k-mesh for the density of states): 23 s on 16 vCPUs (AMD EPYC)."]}}